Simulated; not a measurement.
{"formula": "Y2HfRh5Ga2", "space_group": "P4/mbm", "property": "optical response and colour of a metal", "method": {"name": "r²SCAN", "program": "dft", "known_error": "In our tests on 21 metals, its reflectance near 633 nm missed the measured one by 4 percentage points in the median, but by 19 to 28 in copper, TiN and AuAl₂, and in an earlier test by 38 in VN."}, "notes": ["The spectrum is that of independent particles, without local fields or spin–orbit coupling. The free electrons' damping isn't calculated, but taken as 0.1 eV. The transitions between bands are smeared by 0.1 eV, and their lifetimes, which would smooth peaks and dips, are left out.", "A reflectance is a flat surface's at normal incidence, and the colour is that of its mirror reflection in daylight. They and ε are means over polarisations. The film is free-standing and has that mean ε, and the sunlight is AM1.5G. The sphere is far smaller than the wavelength, and a value for a range is a mean over photon energy. The dip is the lowest clear local minimum from 390 to 750 nm, and its place is only rough.", "The lowest plasmon is taken as the first energy at which ε₁ rises through zero with an ε₂ under 2, or under 5 if that zero is sharp. The strongest peak of energy loss can lie far higher. Over 8 eV ε₁ often grazes zero, so the plasmon can be many eV wide, and another zero could have counted. Its energy hasn't been tested against measurement."], "structure": {"cell": {"a": 9.878, "c": 3.515}, "sites": [["Y", "4g", 0.173, 0.673, 0], ["Hf", "2a", 0, 0, 0], ["Rh", "2c", 0, 0.5, 0.5], ["Rh", "8j", 0.0675, 0.207, 0.5], ["Ga", "4g", 0.3758, 0.8758, 0]], "relaxed_in": "r²SCAN", "starting_structure": "a calculated one from the Alexandria database"}, "values": {"unscreened_plasma_energy_of_free_electrons_eV": 3.81, "least_unscreened_plasma_energy_over_polarisations_eV": 2.3, "polarisation_of_plasmon_and_onset": "along c", "lowest_plasmon_eV": 12.98, "interband_onset_eV": null, "reflectance_percent": {"450 nm": 37, "550 nm": 49, "633 nm": 54, "650 nm": 55}, "permittivity_at_633_nm": {"ε1": -0.76, "ε2": 15}, "dip_in_reflectance": {"wavelength_nm": 420, "reflectance_percent": 37}, "interband_ε2": {"0.5 eV": 77, "0.75 eV": 47, "1 eV": 30, "1.25 eV": 22, "1.5 eV": 18, "2 eV": 15, "3 eV": 10, "5 eV": 11}, "plasmonic_quality_−ε1/ε2_at_633_nm": 0.05, "colour_CIELAB": {"L*": 75, "a*": 2, "b*": 13, "C*": 13}, "sunlight_absorbed_by_an_opaque_piece_percent": 43, "daylight_through_a_10_nm_film_percent": 34, "width_of_hyperbolic_range_eV": 0.0, "absorption_of_a_small_sphere_in_water_um2_per_um3": {"400 to 700 nm": 19, "700 to 1350 nm": 5.4}, "mean_interband_ε2_from_800_to_2500_nm": 35}, "ground_state": {"method": "r²SCAN", "program": "dft", "energy_above_hull_meV_per_atom": 11, "magnetic_order": "none"}, "notes_on_the_results": {"notes": ["The free electrons' plasma energy is 3.81 eV (2.3 across c and 5.7 along c). The plasmon is given for light polarised along c, where the crystal conducts best. That polarisation's ε₁ first rises through zero at 2.53 eV, but with an ε₂ of 6.1 that is too damped to count as a plasmon. The lowest zero that is sharp, or has little loss, is the plasmon at 12.98 eV.", "Up to 8 eV, the mean ε₂ of the transitions between bands has a local peak of 13 at 4.1 eV. For light polarised along c, the ε₂ of the transitions between bands is already over 1 at 0.3 eV, the lowest energy that is looked at, so no onset is given. A clear window, in which it stays under 1 just above the plasmon, is looked for only where the plasmon lies under 5 eV.", "At 633 nm, by axis, ε is 2.7 + 18i across c and −7.7 + 8.8i along c. Depending on the polarisation, it reflects 50% across c and 64% along c, a contrast of 14 points.", "Between 0.5 and 5 eV, a small sphere of it in water absorbs with its most prominent peak at 2.42 eV, where its cross-section for each volume is 24 μm² per μm³ and ε is −1.6 + 6.3i for the polarisation that absorbs most. By 5 eV that cross-section has risen further, to 45. The sphere's plasmon needs ε₁ near −3.5 and a small ε₂.", "From 1.18 eV to 2.53 eV, ε₁ is negative for one polarisation and positive for another, and that is the widest of several such stretches. But to count as hyperbolic it has to be larger in size than ε₂ in both, and no such range is 0.05 eV wide. Within that stretch it comes nearest at 1.88 eV, where ε is 3.0 + 18i across c and −9.0 + 9.3i along c."]}, "run_times": {"this_property": ["r²SCAN single point with independent-particle optics (20 atoms, 192 k-points, 96-point k-mesh for the optics, 347 bands, k·p interpolation between the k-points): 8.3 min on 4 vCPUs (Intel Xeon)."]}}